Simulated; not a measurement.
{"formula": "K3(SeO4)F", "space_group": "I4/mcm", "property": "orbital make-up of the electronic states", "method": {"name": "r²SCAN, with Löwdin's projections of the states", "program": "our DFT code", "known_error": "In our tests on 61 crystals, our DFT code and VASP agreed within 0.05 eV on a centre and 1 point on a share nine times in ten, but another choice of orbitals often changes a share by 10 to 60% of itself, and typically moves a centre by 0.1 eV, or by 0.3 for an early metal's d and 0.7 for a metal's p."}, "notes": ["Our DFT code projects the states on free atoms' orbitals, made orthogonal by Löwdin's method, and our own script averages over energy, so counts and shares are approximate.", "A shell's centre is the mean energy of the middle 80% of its filled states, over all its element's atoms, and its marks are the means around their 10% and 90% points. Its count includes its share of the bonds, so a formally empty shell has one too.", "What a shell has below the lowest energy that is counted, as in the 2s bands of N, O and F, is left out, so its count can be short.", "Energies are from the valence-band top, and states are counted down to −12 eV, or −17 for K 3p. A shell may have gaps between its marks, so its centre is a mean and needn't be a level. Weight in a distant band can pull a mark far out, and the centre too.", "The shares of the highest filled and the lowest empty state are means over any states that are degenerate with them. Those within 0.3 eV can differ, since a flatter band nearby can outweigh that state.", "These states are calculated without spin–orbit coupling, which would split Se 4p.", "The remaining notes are on the crystal's structure and ground state.", "The gap in r²SCAN is typically 20 to 30% too narrow, by our tests."], "caution": "Some of these results are doubtful; see the notes after them.", "values": {"filled_shells": {"K 3p": {"electrons_per_atom": 6.0, "centre_eV": -10.73, "lower_mark_eV": -10.9, "upper_mark_eV": -10.5}, "Se 4p": {"electrons_per_atom": 1.4, "centre_eV": -4.87, "lower_mark_eV": -5.0, "upper_mark_eV": -4.2}, "O 2p": {"electrons_per_atom": 5.0, "centre_eV": -1.8, "lower_mark_eV": -5.3, "upper_mark_eV": -0.2}, "F 2p": {"electrons_per_atom": 5.9, "centre_eV": -0.6, "lower_mark_eV": -0.8, "upper_mark_eV": -0.3}}, "shares_within_0.3_eV_of_the_valence_band_top_percent": {"O 2p": 84, "F 2p": 15, "the rest": 1}, "shares_within_0.3_eV_of_the_conduction_band_bottom_percent": {"O 2p": 28, "the rest": 72}, "shares_of_the_highest_filled_state_percent": {"O 2p": 99, "the rest": 1}, "shares_of_the_lowest_empty_state_percent": {"O 2p": 24, "the rest": 76}}, "structure": {"cell": {"a": 7.282, "c": 11.429}, "sites": [["K", "4a", 0, 0, 0.25], ["K", "8h", 0.1875, 0.6875, 0], ["Se", "4b", 0, 0.5, 0.25], ["O", "16l", 0.1286, 0.6286, 0.3356], ["F", "4c", 0, 0, 0]], "relaxed_in": "r²SCAN", "starting_structure": "a calculated one from the Materials Project"}, "ground_state": {"method": "r²SCAN", "program": "our DFT code", "energy_above_hull_meV_per_atom": 0, "magnetic_order": "none"}, "notes_on_the_results": {"notes": ["The highest energy at which K 3p holds most of the states is −10.40 eV, and the next band begins 1.45 eV above that.", "The rest of the states lies in shells that aren't named, such as most elements' outer s, or in no orbital, as between the atoms. At the conduction-band bottom it is so large that the named shells are a poor description. Most metals' empty p shells aren't projected on, so their neighbours' counts and shares take in part of that weight."]}, "run_times": {"this_property": ["Our DFT code, r²SCAN single point with density of states (18 atoms, 5×5×5 k-mesh, 10×10×10 k-mesh for the density of states): 21 s on 16 vCPUs (AMD EPYC)."]}}